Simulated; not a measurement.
{"formula": "Sr2AuSb2", "space_group": "C2/m", "property": "Bader charges", "method": {"name": "r²SCAN+rVV10, with Bader's analysis of the density", "program": "our DFT code", "known_error": "In our tests on over 100 crystals, our DFT code's and VASP's mean charges of an element differed by 0.01 e in the median, and by about 0.3 e at most, in perchlorates, where our DFT code's match a calculation with all the electrons."}, "notes": ["Sites are numbered by element in the order of the structure's list, and are given only where an element's atoms differ by 0.05 e or more.", "A Bader charge is not an oxidation state: in a salt it's usually smaller, and in an alloy it also counts how the atoms share the space.", "Our own script averages the atoms' charges, and gives any maximum of the density on a bond between two like atoms of a non-metal or metalloid to those atoms.", "Electrons between the atoms, as in an electride, count as an atom's unless the density has a maximum there.", "The values leave out spin–orbit coupling."], "structure": {"cell": {"a": 12.096, "b": 4.643, "c": 11.86, "beta": 112.86}, "sites": [["Sr", "4i", 0.0754, 0, 0.3978], ["Sr", "4i", 0.3096, 0, 0.8471], ["Au", "4i", 0.4238, 0, 0.1874], ["Sb", "4i", 0.0651, 0, 0.9227], ["Sb", "4i", 0.3349, 0, 0.366]], "relaxed_in": "r²SCAN+rVV10", "starting_structure": "a calculated one from the Alexandria database"}, "values": {"mean_charges_e": {"Sr": 1.42, "Au": -0.93, "Sb": -0.95}, "charges_of_unlike_sites_e": {"Sb1": -0.51, "Sb2": -1.4}, "mean_basin_volumes_Å3": {"Sr": 20.8, "Au": 30.8, "Sb": 40.5}}, "ground_state": {"method": "r²SCAN+rVV10", "program": "our DFT code", "energy_above_hull_meV_per_atom": 79, "magnetic_order": "none"}, "run_times": {"this_property": ["Our DFT code, r²SCAN+rVV10 single point with Bader charges (10 atoms, 288 k-points): 18 s on 16 vCPUs (AMD EPYC)."]}}